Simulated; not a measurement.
{"material": "AlN with Zn on 16.7% of the cation sites and Ti on 16.7% of the cation sites, as a (0001) film at -2% biaxial strain", "series": ["AlN with 8 X on cation sites and 8 Ti on cation sites, in a cell of 48 formula units, as a film at -2% strain: the element X changes", "AlN with n Zn on cation sites and n Ti on cation sites, in a cell of 48 formula units, as a film at -2% strain: the number n changes", "AlN with 8 Zn on cation sites and 8 Ti on cation sites, in a cell of 48 formula units, as a film: the strain changes", "AlN with 8 Zn on cation sites and 8 X on cation sites, in a cell of 48 formula units, as a film at -2% strain: the element X changes"], "method": "Plane-wave PAW DFT in our DFT code, with static nuclei, in a neutral periodic cell of 48 formula units, Al32Zn8Ti8N48. Structures were searched with the learned potential PET-MAD, which also proposed the steps, and relaxed on r²SCAN+rVV10's forces at the k-point (¼, ¼, ¼). Values in r²SCAN, PBEsol and LDA are each relaxed again in that functional, on its own lattice, and HSE06's are single points on the r²SCAN+rVV10 structures. Energies, gaps and charges are taken on four k-points that include Γ, after a search for lower electronic states, which also tries spin in the main method, and in the others if the gap is narrow. A gap is between the last filled and the first empty level there, a defect's included. The smooth cutoff is centred at 570 eV, or 510 eV in HSE06. The film is a bulk cell with no surfaces, whose plane is held at this strain from the same composition's stress-free wurtzite phase (positive is tensile). Its height is free. The cations are in one fixed quasi-random arrangement. Coordinations are Hoppe's effective ones, with their weighted bond lengths. The layered structure is the wurtzite's own cell, relaxed with each column's mean buckling held at zero, so it needn't be a minimum. Two cells' levels are lined up by the mean electrostatic potential at their N atoms. There is no vibrational, surface or interface energy.", "known_errors": ["The checks against measurements give mean differences, for r²SCAN+rVV10 unless another method is named. Our marks were set beforehand. A value's is in brackets, and changes between compositions or stresses have to be within 50% of their size, with 80% going the right way.", "The lattice constant a, against AlScN and GaScN films: 0.8% off on 13 values (mark 1%); the changes are 31% off; 9 of 9 go the right way. This met our marks.", "The ratio c/a, against AlScN, AlBN, GaScN and ZnMgO films: 0.9% off on 20 values (mark 1.5%); the changes are 33% off; 12 of 12 go the right way. This met our marks.", "The HSE06 gap, against AlScN, AlBN, AlYN and ZnMgO films: 12% off on 13 values (mark 10%); the changes are 39% off; 7 of 8 go the right way. This missed our marks.", "The dopant's share past which rock salt is lower than wurtzite, against where it first appears in films: 33% off on 4 values (mark 25%). This missed our marks. It's 49% against 35 to 40% in AlScN, 37% against 58% in ZnMgO, and 19% against 30% in AlCrN.", "Other dopants weren't checked, nor the effects of vacancies or strain.", "VASP's r²SCAN+rVV10 differs by 1% on 7 energies (of 339 meV per formula unit on average).", "In undoped crystals, on 33 energies (of 350 meV per formula unit on average), the differences from the RPA are 3% for r²SCAN+rVV10, 5% for r²SCAN, 9% for PBEsol, 6% for LDA and 4% for HSE06.", "A doped cell's stress-free phases are searched twice, the second time harder. So a lower form may remain.", "Another quasi-random arrangement of the dopants changed 36 energies between phases by 5% on average, and 27 meV per formula unit at most."], "energy_over_the_wurtzite_phase_meV_per_formula_unit": {"layered hexagonal (held flat)": {"r²SCAN+rVV10": 480.5, "r²SCAN": 482.9, "PBEsol": 442.9, "LDA": 453.7, "HSE06": 481.4, "methods_agree_on_the_sign": "yes"}}, "lowest_of_these": {"r²SCAN+rVV10": "wurtzite", "r²SCAN": "wurtzite", "PBEsol": "wurtzite", "LDA": "wurtzite", "HSE06": "wurtzite"}, "changes": {"from": "AlN with Zn on 16.7% of the cation sites and Ti on 16.7% of the cation sites, as a (0001) film at 0% biaxial strain", "the layered hexagonal (held flat) phase's energy over the wurtzite phase's, in meV per formula unit": {"r²SCAN+rVV10": 152.6, "r²SCAN": 148.4, "PBEsol": 149.6, "LDA": 157.3, "HSE06": 149.9, "methods_agree_on_the_sign": "yes"}, "the wurtzite phase's gap, in eV": {"r²SCAN+rVV10": -0.13, "r²SCAN": -0.12, "PBEsol": -0.13, "LDA": -0.13, "HSE06": -0.14, "methods_agree_on_the_sign": "yes"}, "the wurtzite phase's last filled and first empty levels, in eV": {"HSE06": [0.05, -0.09]}}, "phases": {"wurtzite": {"search": "PET-MAD relaxed 17 starts, of which 17 kept this phase, and r²SCAN+rVV10 refined 1.", "r²SCAN+rVV10": {"a_A": 3.1, "c_A": 5.108, "c_over_a": 1.647, "mean_u": 0.3763, "least_and_most_buckling_of_a_column_A": [0.52, 0.71], "volume_per_cation_site_A3": 21.26, "by_element": {"Al": {"coordination": 3.9, "bond_A": 1.874, "bader_charge_e": 2.5}, "Zn": {"coordination": 3.9, "bond_A": 2.003, "bader_charge_e": 1.1}, "Ti": {"coordination": 3.9, "bond_A": 1.906, "bader_charge_e": 2.03}, "N": {"coordination": 3.9, "bond_A": 1.895, "bader_charge_e": -2.19}}, "mean_stress_in_the_plane_GPa": -8.3}, "r²SCAN": {"a_A": 3.105, "c_A": 5.116}, "PBEsol": {"a_A": 3.105, "c_A": 5.113}, "LDA": {"a_A": 3.08, "c_A": 5.071}, "gap_eV": {"r²SCAN+rVV10": 1.44, "r²SCAN": 1.46, "PBEsol": 1.22, "LDA": 1.19, "HSE06": 2.35}}, "layered hexagonal (held flat)": {"r²SCAN+rVV10": {"a_A": 3.1, "c_A": 4.644, "c_over_a": 1.498, "mean_u": 0.5, "least_and_most_buckling_of_a_column_A": [0.0, 0.0], "volume_per_cation_site_A3": 19.33, "by_element": {"Al": {"coordination": 3.3, "bond_A": 1.787, "bader_charge_e": 2.52}, "Zn": {"coordination": 3.2, "bond_A": 1.874, "bader_charge_e": 1.12}, "Ti": {"coordination": 3.5, "bond_A": 1.856, "bader_charge_e": 2.02}, "N": {"coordination": 3.3, "bond_A": 1.811, "bader_charge_e": -2.21}}, "mean_stress_in_the_plane_GPa": -42.6}, "r²SCAN": {"a_A": 3.105, "c_A": 4.671}, "PBEsol": {"a_A": 3.105, "c_A": 4.629}, "LDA": {"a_A": 3.08, "c_A": 4.575}, "gap_eV": {"r²SCAN+rVV10": 0.85, "r²SCAN": 0.9, "PBEsol": 0.57, "LDA": 0.48, "HSE06": 1.8}, "last_filled_and_first_empty_levels'_shifts_from_the_wurtzite_phase_eV": {"HSE06": [0.48, -0.07]}}}, "r²SCAN+rVV10_structure_of_the_wurtzite_phase": {"cell_A": [[9.301, 0.0, 0.0], [0.0, 10.74, 0.0], [0.0, 0.0, 10.215]], "fractional_positions": {"Al": "0.9957 0.0025 0.9988; 0.1655 0.2458 0.0017; 0.0033 0.1638 0.2506; 0.9966 0.0034 0.5030; 0.1666 0.2463 0.5042; 0.0000 0.1669 0.7494; 0.1650 0.4124 0.7464; 0.9972 0.6695 0.2571; 0.1646 0.9241 0.2507; 0.9988 0.4986 0.5091; 0.9936 0.6675 0.7444; 0.1648 0.9231 0.7480; 0.3302 0.1649 0.2516; 0.5002 0.4105 0.2507; 0.5008 0.2454 0.5008; 0.3334 0.4980 0.9997; 0.5041 0.7521 0.9909; 0.5016 0.9244 0.2543; 0.5070 0.7560 0.5035; 0.5007 0.9167 0.7484; 0.8336 0.2446 0.9948; 0.6661 0.1626 0.2533; 0.6667 0.0002 0.5003; 0.8337 0.2455 0.5030; 0.6655 0.1647 0.7439; 0.8304 0.4141 0.7459; 0.6641 0.4995 0.9939; 0.8328 0.9228 0.2549; 0.6684 0.4987 0.5050; 0.8323 0.7547 0.5035; 0.6671 0.6670 0.7494; 0.8327 0.9195 0.7497", "Zn": "0.1680 0.4102 0.2557; 0.3405 0.9971 0.0023; 0.3383 0.0039 0.5038; 0.3348 0.1635 0.7469; 0.5031 0.4126 0.7487; 0.3361 0.6720 0.7499; 0.6669 0.9967 0.0004; 0.8254 0.7572 0.9986", "Ti": "0.9994 0.4988 0.9946; 0.1626 0.7554 0.9960; 0.1669 0.7552 0.5021; 0.4999 0.2460 0.9973; 0.3347 0.6681 0.2406; 0.3344 0.4964 0.5028; 0.8365 0.4127 0.2505; 0.6693 0.6685 0.2491", "N": "0.9979 0.0003 0.1872; 0.1643 0.2417 0.1847; 0.9992 0.1672 0.4363; 0.1622 0.4177 0.4505; 0.9985 0.0034 0.6863; 0.1553 0.2530 0.6857; 0.0004 0.1684 0.9375; 0.1686 0.4147 0.9376; 0.9933 0.5084 0.1857; 0.1593 0.7530 0.1922; 0.9971 0.6634 0.4421; 0.1520 0.9136 0.4340; 0.9977 0.5001 0.6935; 0.1527 0.7562 0.6857; 0.0036 0.6610 0.9303; 0.1566 0.9159 0.9344; 0.3327 0.9981 0.2022; 0.5018 0.2473 0.1926; 0.3319 0.1792 0.4335; 0.5076 0.4156 0.4353; 0.3324 0.9874 0.6938; 0.5097 0.2451 0.6786; 0.3315 0.1738 0.9462; 0.4978 0.4183 0.9504; 0.3428 0.5017 0.1879; 0.5033 0.7551 0.1845; 0.3407 0.6697 0.4326; 0.5119 0.9116 0.4344; 0.3234 0.4980 0.6824; 0.5109 0.7516 0.6827; 0.3316 0.6660 0.9559; 0.5021 0.9070 0.9291; 0.6684 0.0008 0.1992; 0.8339 0.2473 0.1854; 0.6698 0.1672 0.4370; 0.8356 0.4153 0.4395; 0.6685 0.9997 0.6847; 0.8342 0.2498 0.6875; 0.6698 0.1744 0.9294; 0.8305 0.4138 0.9373; 0.6674 0.4962 0.1867; 0.8348 0.7534 0.2026; 0.6698 0.6643 0.4372; 0.8351 0.9178 0.4409; 0.6780 0.5057 0.6846; 0.8321 0.7520 0.6873; 0.6594 0.6589 0.9355; 0.8435 0.9221 0.9296"}}, "run_times": ["one phase's search with PET-MAD, and its r²SCAN+rVV10 relaxations in our DFT code, 2 runs (96 atoms): 131 to 194 s each on 8 vCPUs (AMD EPYC).", "one phase's r²SCAN+rVV10 relaxations in our DFT code as a clamped film, with starts and steps from PET-MAD (96 atoms): 188 s on 8 vCPUs (Intel Xeon).", "one route's r²SCAN+rVV10 relaxations and elastic bands in our DFT code, with starts and steps from PET-MAD (96 atoms): 832 s on 8 vCPUs (AMD EPYC 9755).", "r²SCAN+rVV10 single points in our DFT code, with a search for lower electronic states and Bader charges (96 atoms): 599 s on 8 vCPUs (AMD EPYC 9755).", "the phases, bands and saddle relaxed again in r²SCAN, in our DFT code, with steps from PET-MAD (96 atoms): 729 s on 8 vCPUs (AMD EPYC 9755).", "r²SCAN single points in our DFT code, with a search for lower electronic states (96 atoms): 321 s on 8 vCPUs (AMD EPYC 9755).", "the phases, bands and saddle relaxed again in PBEsol, in our DFT code, with steps from PET-MAD (96 atoms): 514 s on 8 vCPUs (AMD EPYC 9755).", "PBEsol single points in our DFT code, with a search for lower electronic states (96 atoms): 249 s on 8 vCPUs (AMD EPYC 9755).", "the phases, bands and saddle relaxed again in LDA, in our DFT code, with steps from PET-MAD (96 atoms): 450 s on 8 vCPUs (AMD EPYC 9755).", "LDA single points in our DFT code, with a search for lower electronic states (96 atoms): 321 s on 8 vCPUs (AMD EPYC 9755).", "HSE06 single points in our DFT code, with a search for lower electronic states (96 atoms): 57 s on one H100."]}